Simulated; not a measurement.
{"formula": "BaV3O8", "space_group": "P-1", "property": "lattice thermal conductivity", "of": {"temperature_K": 600}, "method": {"name": "the phonons' Boltzmann equation with three-phonon, four-phonon and isotope scattering but none by spins, and wave-like tunnelling between branches, on forces from r²SCAN+U", "program": "The DFT code, phono3py 4.13 and FourPhonon 1.3, with our own scripts for the force constants", "known_error": "In our test of r²SCAN near 300 K on 7 crystals with such strongly damped phonons, it was typically a factor of 1.4 from the measured value, and mostly too low. None of those was a metal or a magnet, or held hydrogen."}, "notes": ["The crystal is taken as perfectly ordered, and any mixing of its elements on one kind of site, as in a solid solution, would usually lower the conductivity, and greatly if their masses differ widely.", "The conductivity is a mean over directions, for the perfect lattice as it is at 0 K, whether or not that survives to this temperature.", "The force constants were fitted to the forces in 142 randomly displaced supercells, with Born charges found by perturbation theory with PBEsol+U, on the crystal as relaxed in that, with a U of 2.4 eV on V.", "The forces are those of the ferromagnetic state that was calculated, at 0 K. Heat that the spins carry is left out, and so is their scattering of phonons. That scattering would lower the lattice's part, above all where the spins are disordered. In our test at 300 K, MnF₂, MnO and MnTe, and NiO and Fe₂O₃ with a U, came out at 0.7 to 1.4 times their measured conductivities, but Cr₂O₃ at 3.4 times.", "The strongest bonds set the cubic forces' share, which says little of a loosely held atom.", "The carriers' medians are weighted by the heat that each mode carries, and that of the free path needn't be the product of the other two. These medians follow whichever modes still carry the heat, so more scattering can raise them.", "Branches are counted from the lowest at each wavevector.", "The phonons' mesh has 847 wavevectors, and a listed mode's share of the heat is that of all its equivalent wavevectors together. The modes nearest Γ also stand for the longer waves that the mesh misses, so their shares, and those of the lowest frequencies, depend on the mesh.", "Tunnelling between branches is in the conductivity, and is left out of the shares of the heat and of the medians.", "The heat capacity and the diffusivity too are the vibrations' alone.", "Wavevectors q are in the reciprocal axes of the conventional cell.", "The remaining notes are on the crystal's structure and ground state.", "r²SCAN+U can choose the wrong magnetic order, or give one to a crystal that really has none.", "A U can give moments to a compound with one d electron that really has none, as it does the metal SrVO₃, and VO₂, whose ions really pair.", "With a U, an order of the d orbitals can distort a crystal far more than it really does."], "caution": "Some of these results are doubtful; see the notes after them.", "structure": {"cell": {"a": 5.028, "b": 5.046, "c": 7.808, "alpha": 89.72, "beta": 71.23, "gamma": 60.32}, "sites": [["Ba", "1a", 0, 0, 0], ["V", "1g", 0, 0.5, 0.5], ["V", "2i", 0.4769, 0.7651, 0.2842], ["O", "2i", 0.1216, 0.758, 0.3437], ["O", "2i", 0.2156, 0.5245, 0.6477], ["O", "2i", 0.3642, 0.3169, 0.9441], ["O", "2i", 0.4076, 0.1292, 0.3394]], "relaxed_in": "r²SCAN+U (U = 1 eV on V)", "starting_structure": "a calculated one from the Alexandria database"}, "values": {"conductivity_W_per_m_K": 1.6, "conductivity_by_axis_W_per_m_K": {"a": 1.9, "b": 1.8, "c": 1.2}, "principal_conductivities_W_per_m_K": [1.1, 1.8, 1.9], "isotopically_pure_conductivity_W_per_m_K": 1.6, "conductivity_in_100_nm_grains_W_per_m_K": 1.5, "conductivity_by_axis_within_one_100_nm_grain_W_per_m_K": {"a": 1.8, "b": 1.7, "c": 1.1}, "frequency_below_which_heat_is_carried_in_100_nm_grains_cm-1": {"50%": 62, "90%": 428}, "percent_of_heat_by_the_lowest_three_branches_in_100_nm_grains": 54, "lattice_thermal_diffusivity_mm2_per_s": 0.57, "isochoric_heat_capacity_MJ_per_m3_K": 2.83, "heat_carriers": {"median_free_path_nm": 4.4, "median_speed_km_per_s": 2.5, "median_lifetime_ps": 2.1, "percent_of_heat_capacity_that_carries_half_the_heat": 1.1}, "frequency_below_which_heat_is_carried_cm-1": {"50%": 52, "90%": 390}, "percent_of_heat_by_frequency_cm-1": {"0 to 100": 65, "100 to 200": 13, "200 to 300": 7, "300 to 400": 6, "400 to 500": 2, "500 to 600": 0, "600 to 700": 1, "700 to 800": 3, "over 800": 3}, "percent_of_heat_by_branch": {"1": 19, "2": 23, "3": 17, "4": 3, "5": 5, "6": 4, "7 to 36": 29}, "modes_that_carry_the_most_heat": [{"branch": 2, "at": "q = (1/11, 0, 1/7)", "equivalent_wavevectors": 2, "frequency_cm-1": 21, "speed_km_per_s": 3.5, "lifetime_ps": 18, "percent_of_heat": 2.4}, {"branch": 3, "at": "q = (0, 0, 1/7)", "equivalent_wavevectors": 2, "frequency_cm-1": 24, "speed_km_per_s": 3.8, "lifetime_ps": 14, "percent_of_heat": 2.1}, {"branch": 2, "at": "q = (0, 1/11, 0)", "equivalent_wavevectors": 2, "frequency_cm-1": 21, "speed_km_per_s": 3.8, "lifetime_ps": 13, "percent_of_heat": 2.0}, {"branch": 3, "at": "q = (1/11, 0, 0)", "equivalent_wavevectors": 2, "frequency_cm-1": 36, "speed_km_per_s": 4.6, "lifetime_ps": 8.6, "percent_of_heat": 1.9}, {"branch": 3, "at": "q = (1/11, 1/11, 0)", "equivalent_wavevectors": 2, "frequency_cm-1": 40, "speed_km_per_s": 5.4, "lifetime_ps": 5.3, "percent_of_heat": 1.7}, {"branch": 2, "at": "q = (0, 1/11, −1/7)", "equivalent_wavevectors": 2, "frequency_cm-1": 31, "speed_km_per_s": 4.5, "lifetime_ps": 6.8, "percent_of_heat": 1.4}, {"branch": 3, "at": "q = (0, 1/11, 0)", "equivalent_wavevectors": 2, "frequency_cm-1": 38, "speed_km_per_s": 5.0, "lifetime_ps": 5.0, "percent_of_heat": 1.4}, {"branch": 1, "at": "q = (0, 1/11, 0)", "equivalent_wavevectors": 2, "frequency_cm-1": 17, "speed_km_per_s": 3.0, "lifetime_ps": 13, "percent_of_heat": 1.3}], "heat_capacity_weighted_anharmonic_linewidth_percent_of_frequency": 6.9, "cubic_forces_at_classical_thermal_displacements_percent_of_harmonic": 22, "four_phonon_percent_of_heat_carrying_phonons_scattering": 13, "tunnelling_percent_of_conductivity": 36}, "ground_state": {"method": "r²SCAN+U", "program": "dft", "energy_above_hull_meV_per_atom": 54, "magnetic_order": "ferromagnetic", "kind_of_order_is_decided_in_this_method": false}, "notes_on_the_results": {"notes": ["The direction of the lowest principal value lies 5° from the normal to a and b.", "The conductivity would be 10% higher without four-phonon scattering, and unchanged in the relaxation-time approximation.", "Our own correction for the longest sound waves, which phono3py's mesh samples poorly, gives 8% of the conductivity.", "The grains' walls are taken to scatter every phonon. The conductivity in grains includes 0.58 W/(m K) of tunnelling, which was calculated again with the walls' scattering added to the modes' widths. The values by axis within one grain include tunnelling.", "Tunnelling isn't calculated again for the mean values without four-phonon scattering and with one isotope of each element, but is held at 0.58 W/(m K).", "By the fitted force constants, the lowest optical mode at Γ is 75 cm⁻¹, with 66% of its kinetic energy on Ba, 20% on O and 14% on V; and the lowest mode of the waves that double the cell, at q = (1/2, 0, 0), is 44 cm⁻¹, with 73% of its kinetic energy on Ba, 14% on O and 13% on V. A mode can be low because its atoms are heavy, so these shares needn't show which atom is held most loosely.", "At 600 K its phonons are strongly damped. Heat then also shifts their frequencies, which is left out, and can change the value by a third or more.", "A separate calculation of its harmonic spectrum, by frozen waves, found no imaginary mode at its own wavevectors.", "The remaining notes are on the crystal's structure and ground state.", "The crystal's relaxation began in space group R-3 with 12 atoms in the primitive cell, and didn't keep that symmetry.", "The crystal lies 54 meV per atom above another structure of this formula, one from the Materials Project in space group P2_1/m.", "The magnetic order is undecided, since the lowest states are too close to rank with confidence."]}, "run_times": {"this_property": ["Drawing of randomly displaced supercells: 2 s on 4 vCPUs (AMD EPYC).", "r²SCAN+U single point, 146 runs (spin-polarised): from 22 s (36 atoms, 12 k-points) to 2.6 min (60 atoms, 18 k-points) on 16 vCPUs, summing to 2.0 h.", "PBEsol+U single point, 4 runs (12 atoms, spin-polarised): from 10 s (32 k-points, light settings) to 15 s (75 k-points) on 4 vCPUs (AMD EPYC), summing to 47 s.", "PBEsol+U search for the lowest filling of the orbitals, 2 runs (12 atoms, 18 k-points, spin-polarised, light settings): 8 to 55 s each on 4 vCPUs (AMD EPYC).", "PBEsol+U relaxation, 2 runs (12 atoms, spin-polarised): 15 s (75 k-points, 10 steps) and 21 s (256 k-points, 2 steps) on 16 vCPUs (AMD EPYC).", "PBEsol+U single point with band energies, 2 runs (12 atoms, 256 k-points, spin-polarised): 18 s (bands at 52 k-points) and 24 s (bands at 195 k-points) on 16 vCPUs (AMD EPYC).", "PBEsol+U DFPT permittivity and Born charges with their ground state (12 atoms, 144 k-points, 288-point k-mesh for the field's response in a reduced basis, 800-point k-mesh for the sum of the electric susceptibility, spin-polarised): 4.0 min on 16 vCPUs (AMD EPYC).", "phono3py and FourPhonon, phonon Boltzmann transport with three-phonon scattering and randomly sampled four-phonon processes, after a fit of force constants to given forces (12 atoms, 847 three-phonon q-points): 12 min on 16 vCPUs (Intel Xeon).", "Together these used 36 vCPU-hours."]}}